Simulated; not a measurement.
{"formula": "ZnNiAs2O7", "space_group": "P2_1/c", "property": "Bader charges", "method": {"name": "r²SCAN+U (U = 2.4 eV on Ni), with Bader's analysis of the density", "program": "our DFT code", "known_error": "In our tests on over 100 crystals, our DFT code's and VASP's mean charges of an element differed by 0.01 e in the median, and by about 0.3 e at most, in perchlorates, where our DFT code's match a calculation with all the electrons."}, "notes": ["A Bader charge is not an oxidation state: in a salt it's usually smaller, and in an alloy it also counts how the atoms share the space.", "Our own script averages the atoms' charges, and gives any maximum of the density on a bond between two like atoms of a non-metal or metalloid to those atoms.", "The remaining notes are on the crystal's structure and ground state.", "In our tests on oxides of divalent Mn or Ni, the gap in r²SCAN with a U was mostly too narrow, by up to 1.8 eV.", "r²SCAN+U can choose the wrong magnetic order, or give one to a crystal that really has none."], "values": {"mean_charges_e": {"Zn": 1.46, "Ni": 1.42, "As": 2.87, "O": -1.23}, "mean_basin_volumes_Å3": {"Zn": 9.3, "Ni": 10.2, "As": 7.5, "O": 14.1}}, "structure": {"cell": {"a": 7.173, "b": 8.508, "c": 9.54, "beta": 113.97}, "sites": [["Zn", "4e", 0.2337, 0.0666, 0.1135], ["Ni", "4e", 0.3089, 0.0647, 0.6773], ["As", "4e", 0.0509, 0.7367, 0.735], ["As", "4e", 0.4753, 0.7253, 0.0368], ["O", "4e", 0.022, 0.595, 0.6054], ["O", "4e", 0.1123, 0.5907, 0.1881], ["O", "4e", 0.1505, 0.2451, 0.7172], ["O", "4e", 0.2372, 0.6652, 0.9062], ["O", "4e", 0.3687, 0.2397, 0.5551], ["O", "4e", 0.4547, 0.6014, 0.6143], ["O", "4e", 0.4781, 0.0742, 0.3409]], "relaxed_in": "r²SCAN+U (U = 2.4 eV on Ni)", "starting_structure": "a calculated one from the Materials Project"}, "ground_state": {"method": "r²SCAN+U", "program": "our DFT code", "energy_above_hull_meV_per_atom": 21, "magnetic_order": "antiferromagnetic"}, "run_times": {"this_property": ["Our DFT code, r²SCAN+U single point with Bader charges (44 atoms, 72 k-points, spin-polarised): 3.9 min on 16 vCPUs (Intel Xeon)."]}}